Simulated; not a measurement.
{"property": "core-level binding energies and their shifts (XPS)", "surface": "fluorinated monoclinic HfO₂(-111), with 18.3 F per nm²", "species": "BuSH (butanethiol), adsorbed whole. Its S is bonded to 1 Hf of the surface. Within the slab 1 Hf–F bond opened.", "structure_from": "r²SCAN+rVV10 in our DFT code relaxed it, after a search with a learned potential. It's the lowest structure found in which the adsorbate stays whole, and its reactions, which may lead lower, weren't searched for. In that functional it lies at -1.04 eV from the clean slab and the free adsorbate.", "series": ["Core levels after adsorption of H2S and the thiols, RSH, on fluorinated monoclinic HfO₂(-111), with 18.3 F per nm², changing the group R", "Core levels after adsorption of BuSH on monoclinic HfO₂(-111), changing how the surface is ended"], "slab": "The slab was cut from the bulk crystal, with 3 trilayers, of which the lowest is held. Some of the top layer's O were each exchanged for two F, at places that were sought with the learned potential PET-MAD and ranked in r²SCAN+rVV10. That layer is an oxyfluoride, with about a quarter of the F below the surface. Its back has the same ending, which is held too. Here its cell has 48 F, 36 Hf, 48 O, 4 C, S and 10 H in all, on 1.31 nm², which makes 0.76 of the added species per nm². The clean face is metastable, as a rearranged form of a slab of 132 atoms lies about 2.0 eV lower in r²SCAN+rVV10.", "definition": "A binding energy is the energy that takes one electron out of that atom's core shell, with the other electrons relaxed and the nuclei held, as in the main line of an X-ray photoelectron spectrum (XPS). It counts from the clean face's vacuum level, with the substrate's own lines held where they are on the clean face, as spectra are aligned in practice. A measured spectrum counts from the sample's Fermi level, and so lies several eV lower, so it's the distances between the lines here, the substrate's included, that compare with one. A shift is this line less the other, so that a positive one is a higher binding energy. Its initial-state part is the change in the depth of the shell's Kohn–Sham level without a hole, and its final-state part is the rest, which is negative where the hole is better screened. Satellites, multiplets and vibrations are left out.", "method": "Plane-wave PAW DFT in VASP 6.6.1, in r²SCAN, HSE06 and PBEsol, all on that one structure, with a cutoff of 450 eV, real-space projectors, Gaussian smearing of 0.05 eV, the Γ point, and the Coulomb kernel cut off across the vacuum. The PAW files are F, Hf_sv_GW, O, C, S_GW and H. Each energy is the difference of two self-consistent total energies, with and without the hole (ΔSCF). The hole is spherical and has no spin, and the rest of the core is frozen. The runs have no spin. The electron leaves the slab. Our own classical correction turns the thin slab, with a hole in every cell, into a thick solid with one hole. It treats the hole as a charge in a layered dielectric (after Komsa and Pasquarello, Phys. Rev. Lett. 110, 095505, 2013), whose permittivity is the slab's own answer to a field in r²SCAN. With a hole the bands' fillings are held, with few or no empty bands, so VASP's warnings of too few bands and of their order are expected. The energy is minimised until a step gains under 3 meV, or for at most 16 steps (twice, if those still gain over 30), in PBEsol from the ground state's orbitals, and then in each other functional from the last one's. That aims at the state which grows out of the ground state, though where the hole pulls an empty level down, electrons can drift into it. Charges are Bader's, from critic2, and count the hole's own. They're only a rough guide to a shift, since a hole makes its atom's basin swell, and the border between two atoms of one element moves easily. So a species' gain of Bader electrons overstates what the hole draws from the slab, most of all where its atom is bonded to the surface. A bond here is a distance within about 0.4 Å of the sum of two covalent radii.", "scale": "The calculation gives only differences, so each functional is made to match one measured line of each element, which no shift depends on: S 2p3/2 at 170.2 eV in H2S gas (as given by Jolly, 1980); C 1s at 290.84 eV in CH4 gas (as given by Wang and Chong, 2025); Hf 4f7/2 at 14.2 eV from the Fermi level in hafnium (as given by the X-Ray Data Booklet), with HSE06 made to match r²SCAN on HfCl4 gas instead; F 1s at 694.31 eV in HF gas (as given by Beach, 1985); O 1s at 539.9 eV in H2O gas (as given by Ozaki et al., 2016). ", "known_errors": "Our lab check was on OH, water and small molecules on oxides, half of them on TiO₂. r²SCAN missed 14 measured shifts between two lines of one element in one sample by 0.30 eV on average, or 11% of their mean size (HSE06 by 0.31 eV and PBEsol by 0.29 eV), and by 1.1 at most, and had the right sign in 14 of the 14 of 0.2 eV or more. It missed 4 distances between lines of unlike elements by 0.34 eV on average, or 0.16% (HSE06 by 0.26 eV and PBEsol by 0.53 eV), and by 0.5 at most. That met our own marks. It had no case like this one, with such a species on this sort of substrate, so these values' errors may be larger. A transition metal's own line in a compound is less sure: r²SCAN missed 6 measured shifts of Ti, Cr, Fe and Co between gases by 0.45 eV on average, or 18% (HSE06 by 0.30 eV). The scale of Hf is set in a metallic crystal, and carries over to other materials less well. On such scales r²SCAN's binding energies of gases were off from measurements by -0.1 to +0.1 eV for Sn, -1.2 to -0.3 eV for Ti, -1.1 to -0.3 eV for Cr, +0.3 to +0.4 eV for Fe and +0.2 to +0.9 eV for Co (at most 0.3%), and no other element was tested. A distance between such a line and another element's has that error too, and shifts between like compounds should be surer. On the molecules by which we chose the PAW files, r²SCAN's shifts differed on average from those of all-electron PySCF, whose whole core relaxes, by 0.29 eV for S (6%; 6 molecules; 0.05 eV in the final-state part alone), 0.05 eV for C (1%; 10 molecules; 0.03 eV in the final-state part alone), 0.04 eV for Hf (2%; 3 molecules; 0.25 eV in the final-state part alone), 0.03 eV for F (3%; 8 molecules; 0.01 eV in the final-state part alone) and 0.03 eV for O (2%; 8 molecules; 0.05 eV in the final-state part alone). In tests on a few insulators and semiconductors, a line moved by 0.03 eV on average and 0.16 at most with the holes twice as far apart, at the same coverage (21 holes, in PBEsol); by 0.03 eV on average and 0.10 at most with a thicker slab (9 holes, in PBEsol); by 0.01 eV on average and 0.08 at most with a finer k-mesh (15 holes, in PBEsol); by 0.03 eV on average and 0.13 at most with a cutoff of 600 eV and exact projectors (9 holes, in r²SCAN). Between our thin slabs of one compound, the distance of the substrate's own lines from each other varies by up to about 0.4 eV (0.7 in SrTiO₃). No shift of a surface species from a free molecule was checked against measurements, and such a one also has the error of the face's vacuum level. The lines are for this coverage, and include the field of the species in the other cells. In three PBEsol tests outside metals, a quarter of the coverage moved a line by 0.14 to 0.37 eV, or 14 to 27% of the species' change to the vacuum level. A line also depends on its structure: bonds 0.02 Å shorter moved one molecule's Hf 4f by 0.22 eV.", "substrate": {"about": "Its own lines are of a hole on one atom near the clean slab's middle, which is only 5 Å under its outermost atoms, moved by their initial-state shifts to the mean of that element's atoms there.", "binding_energy_eV": {"Hf 4f7/2": {"r²SCAN": 23.8, "HSE06": 23.9, "PBEsol": 23.3}, "O 1s": {"r²SCAN": 537.84, "HSE06": 537.95, "PBEsol": 537.83}}, "standard_deviation_of_those_atoms'_levels_in_r²SCAN_eV": {"Hf": 0.08, "O": 0.21}, "electronic_permittivity_in_the_slab's_middle_in_r²SCAN": 4.4, "change_of_the_vacuum_level_from_the_clean_face's_in_r²SCAN_eV": -0.64}, "lines": [{"line": "S 2p3/2", "atom": "S1", "which_is": "S in BuSH, bonded to H and C, and to Hf of the surface", "atoms_like_it_with_itself": 1, "bond_lengths_ang": {"H": [1.34], "C": [1.83], "surface Hf": [2.9]}, "height_over_the_clean_face's_outermost_heavy_atom_ang": 0.7, "binding_energy_eV": {"r²SCAN": 169.72, "HSE06": 169.8, "PBEsol": 169.69}, "shifts": [{"from": "free BuSH's S bonded to H and C", "eV": {"r²SCAN": 0.68, "HSE06": 0.73, "PBEsol": 0.61}, "initial-state_part_in_r²SCAN_eV": 2.14, "final-state_part_in_r²SCAN_eV": -1.46}], "in_r²SCAN": {"bader_charge_without_and_with_the_hole_e": [-0.05, -0.06], "species'_gain_of_bader_electrons_with_the_hole": 0.17, "correction_for_the_hole's_images_already_included_eV": 2.75}}, {"line": "C 1s", "atom": "C2", "which_is": "C in BuSH, bonded to 2 H, C and S", "atoms_like_it_with_itself": 1, "bond_lengths_ang": {"H": [1.09, 1.09], "C": [1.52], "S": [1.83]}, "height_over_the_clean_face's_outermost_heavy_atom_ang": 1.3, "binding_energy_eV": {"r²SCAN": 291.26, "HSE06": 291.32, "PBEsol": 291.23}, "shifts": [{"from": "free BuSH's C bonded to 2 H, C and S", "eV": {"r²SCAN": -0.02, "HSE06": 0.01, "PBEsol": -0.1}, "initial-state_part_in_r²SCAN_eV": 1.14, "final-state_part_in_r²SCAN_eV": -1.16}], "in_r²SCAN": {"bader_charge_without_and_with_the_hole_e": [-0.09, -1.07], "species'_gain_of_bader_electrons_with_the_hole": 0.12, "correction_for_the_hole's_images_already_included_eV": 2.81}}, {"line": "C 1s", "atom": "C3", "which_is": "C in BuSH, bonded to 3 H and C", "atoms_like_it_with_itself": 1, "bond_lengths_ang": {"H": [1.09, 1.09, 1.09], "C": [1.52]}, "height_over_the_clean_face's_outermost_heavy_atom_ang": 2.4, "binding_energy_eV": {"r²SCAN": 290.33, "HSE06": 290.35, "PBEsol": 290.31}, "shifts": [{"from": "free BuSH's C bonded to 3 H and C", "eV": {"r²SCAN": -0.31, "HSE06": -0.3, "PBEsol": -0.36}, "initial-state_part_in_r²SCAN_eV": 0.54, "final-state_part_in_r²SCAN_eV": -0.85}], "in_r²SCAN": {"bader_charge_without_and_with_the_hole_e": [-0.03, -1.09], "species'_gain_of_bader_electrons_with_the_hole": 0.06, "correction_for_the_hole's_images_already_included_eV": 3.03}}, {"line": "C 1s", "atom": "C4", "which_is": "C in BuSH, bonded to 2 H and 2 C", "atoms_like_it_with_itself": 2, "bond_lengths_ang": {"H": [1.09, 1.09], "C": [1.52, 1.53]}, "height_over_the_clean_face's_outermost_heavy_atom_ang": 3.2, "binding_energy_eV": {"r²SCAN": 290.65, "HSE06": 290.68, "PBEsol": 290.67}, "shifts": [{"from": "free BuSH's C bonded to 2 H and 2 C (the mean of 2 such atoms, at 290.67 eV in r²SCAN)", "eV": {"r²SCAN": -0.02, "HSE06": -0.01, "PBEsol": -0.06}, "initial-state_part_in_r²SCAN_eV": 0.73, "final-state_part_in_r²SCAN_eV": -0.75}], "in_r²SCAN": {"bader_charge_without_and_with_the_hole_e": [0.06, -1.06], "species'_gain_of_bader_electrons_with_the_hole": 0.08, "range_of_the_like_atoms'_initial-state_shifts_from_this_one_eV": [0.0, 0.29], "correction_for_the_hole's_images_already_included_eV": 3.1}}, {"line": "Hf 4f7/2", "atom": "Hf5", "which_is": "surface Hf bonded to 3 O and 4 F, and to S of the species", "atoms_like_it_with_itself": 1, "bond_lengths_ang": {"O": [1.95, 2.06, 2.28], "F": [2.05, 2.06, 2.13, 2.37], "species S": [2.9]}, "height_over_the_clean_face's_outermost_heavy_atom_ang": -2.1, "doubt": "Its energy was slow to settle, probably as electrons drifted into a level that the hole pulls down. So every functional's value may include some or all of that transfer, and a measured line may be split, or lie higher. ", "binding_energy_eV": {"r²SCAN": 24.62, "HSE06": 24.76, "PBEsol": 24.09}, "shifts": [{"from": "the substrate's own line", "eV": {"r²SCAN": 0.82, "HSE06": 0.86, "PBEsol": 0.79}, "initial-state_part_in_r²SCAN_eV": 0.76, "final-state_part_in_r²SCAN_eV": 0.06}], "in_r²SCAN": {"bader_charge_without_and_with_the_hole_e": [2.68, 2.78], "correction_for_the_hole's_images_already_included_eV": 2.44}}, {"line": "F 1s", "atom": "F6", "which_is": "surface F bonded to Hf", "atoms_like_it_with_itself": 1, "bond_lengths_ang": {"Hf": [1.91]}, "height_over_the_clean_face's_outermost_heavy_atom_ang": -0.5, "binding_energy_eV": {"r²SCAN": 691.16, "HSE06": 691.16, "PBEsol": 691.07}, "in_r²SCAN": {"bader_charge_without_and_with_the_hole_e": [-0.68, 0.04], "correction_for_the_hole's_images_already_included_eV": 2.47}}, {"line": "Hf 4f7/2", "atom": "Hf7", "which_is": "surface Hf bonded to 4 F and 4 O", "atoms_like_it_with_itself": 1, "bond_lengths_ang": {"F": [1.9, 2.07, 2.2, 2.23], "O": [2.1, 2.14, 2.26, 2.39]}, "height_over_the_clean_face's_outermost_heavy_atom_ang": -2.2, "binding_energy_eV": {"r²SCAN": 24.76, "HSE06": 24.88, "PBEsol": 24.2}, "shifts": [{"from": "the substrate's own line", "eV": {"r²SCAN": 0.96, "HSE06": 0.99, "PBEsol": 0.9}, "initial-state_part_in_r²SCAN_eV": 0.65, "final-state_part_in_r²SCAN_eV": 0.31}], "in_r²SCAN": {"bader_charge_without_and_with_the_hole_e": [2.73, 2.92], "correction_for_the_hole's_images_already_included_eV": 2.36}}], "agreement_of_the_functionals": {"shifts_whose_sign_they_agree_on": 4, "shifts_whose_sign_they_disagree_on": 0, "other_shifts_within_0.1_eV_of_zero_in_one_or_more": 2, "their_mean_span": "0.08 eV, or 18% of the shifts' mean size"}, "clean_face's_top_atoms'_binding_energies_in_r²SCAN_eV": ["F bonded to Hf, 0.0 Å deep: 690.96", "Hf bonded to 5 F and 3 O, 1.8 Å deep: 24.59", "F bonded to 2 Hf, 0.9 Å deep: 692.22", "F bonded to 3 Hf, 1.4 Å deep: 693.89", "Hf bonded to 5 F and 4 O, 2.1 Å deep: 25.17", "Hf bonded to 3 O and 4 F, 2.2 Å deep: 24.73", "Hf bonded to 3 F and 4 O, 2.7 Å deep: 24.60"], "structure": {"about": "In Å, with z along the outward normal. The atoms with lines are numbered, and the rest of the species and the slab's nearest atoms follow.", "cell_ang": [[11.87, 0.0, 0.0], [-4.945, 11.033, 0.0], [0.0, 0.0, 26.0]], "atoms": ["S1 0.00 0.00 0.00", "C2 -1.43 -0.99 0.57", "C3 -2.82 -3.46 1.67", "C4 -2.46 -2.23 2.50", "Hf5 0.69 -0.25 -2.81", "F6 -4.12 3.28 -1.18", "Hf7 -1.78 2.07 -2.92", "C -1.23 -1.48 1.99", "H -3.17 -3.20 0.67", "H -1.95 -4.12 1.55", "H -3.61 -4.04 2.15", "H -2.27 -2.53 3.53", "H -3.31 -1.55 2.53", "H -1.01 -0.63 2.65", "H -0.36 -2.15 2.02", "H -2.29 -0.33 0.48", "H -1.55 -1.83 -0.11", "H 0.93 -0.90 0.36", "F -2.19 1.18 -1.29", "Hf -5.04 3.46 -2.84", "O 0.26 1.65 -2.68", "F 2.23 -0.70 -1.55", "O 0.60 -0.70 -4.81", "F -0.51 -1.84 -2.28", "F -1.03 3.49 -1.61", "F 2.60 0.24 -3.61", "O -1.43 0.08 -3.60", "F -3.00 3.85 -3.35", "F -3.93 1.49 -3.07", "O -2.17 2.06 -5.14", "F 1.75 -2.34 -3.17", "O -0.54 3.86 -3.91", "F -1.84 -3.74 -1.63", "F -3.44 -1.37 -1.82", "F -6.24 1.94 -2.13", "F 2.58 6.74 -1.50", "F -4.31 7.65 -0.68", "O -5.45 5.36 -2.56", "F -4.85 0.29 -0.65", "F -2.79 6.05 -1.82", "Hf 1.05 3.49 -2.46", "Hf 3.79 -1.61 -2.80"]}, "run_times": ["the ground state of a slab in VASP, in PBEsol and then r²SCAN and then HSE06, with its answer to a field (147 atoms): 3,715 s on 16 vCPUs (AMD EPYC).", "a core hole of a slab in VASP, in PBEsol and then r²SCAN and then HSE06, 7 runs (147 atoms): 2,821 to 3,957 s each on 16 vCPUs (AMD EPYC, Intel Xeon)."]}